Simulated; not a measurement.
{"material": "amorphous SiO₂/largely crystalline HfO₂ with an oxide layer of 50% Sc and 50% Y", "family": "dipole layers between amorphous silica and largely crystalline hafnia", "design": {"dopant": "Y", "codopant": "Sc", "share": 50}, "added_cations_1e14_per_cm2": {"Sc": 3.63, "Y": 3.63}, "method": "Learned potentials made this structure. NEP89 quenched the two films, and PET-MAD relaxed them, and then, with every mass set to 25 u, melted the middle of the stack at 5000 K, held it at 3200 K for 4.5 ps, cooled it to 1400 K in 9 ps and then to 100 K, and relaxed it. r²SCAN at 500 eV (PAW, Γ point, dipole correction) then relaxed it for up to 12 steps, towards 0.12 eV/Å. Atoms tagged 0 stayed where the potentials put them, and those tagged 2 moved as one body. The undoped stacks' and crystalline oxides' values were calculated beforehand in the DFT code, with the same PAW files. A threshold shift is the vacuum step of a blank, which is the same stack with a layer of HfO₂, less this stack's.", "check_against_measurements": "This method missed its check: for six elements, differences between mean shifts were 0.32 V off, where 0.25 was allowed and predicting no change gives 0.44. That supports a large change's direction, and not its size. The other quantities are unchecked. Measured with Sc alone, in other stacks: −0.05 V for a whole film of its oxide, with fixed charge taken out (Adachi et al., ECS Transactions 11(4), 157, 2007). Measured with Y alone, in other stacks: −0.14 V for 0.1 nm of its oxide, and −0.22 V for 0.7 nm (Zheng et al., IEEE Transactions on Electron Devices, 2022).", "limits": "There is no silicon channel, gate metal or fixed charge, and the layer was put at the interface by hand. The potentials have no explicit long-range electrostatics. PET-MAD's energies favour large dipoles more than r²SCAN's do, so it probably exaggerates differences between layers. The slab's free faces can set its gap. The melt's height is fixed by an assumed volume for each oxide, which the added thickness mostly repeats.", "note": "This is one small glass. Its step scatters from glass to glass by 0.6 to 1.2 V, depending on the layer, so only the mean of many is a prediction. A state's shares are as the DFT code divides it among the atoms, and another division would give other shares.", "zero_of_the_shifts": "The blank only adds HfO₂ to HfO₂, which should shift nothing, yet its vacuum step lies 0.26 ± 0.05 V from that of the stack with no layer, for an unknown cause. So the zero of these shifts is unsure by about that much, and those from the blank were mostly more negative than the measured ones.", "threshold_shift_of_all_cells_V": {"mean": -0.287, "standard_error": 0.081, "cells": 128, "mean_from_the_stack_with_no_layer": -0.023}, "r2SCAN": {"vacuum_step_hafnia_less_silica_eV": -2.28, "slab_gap_eV": 3.628, "highest_filled_state_shares": {"Si": 0.03, "O": 0.95, "Hf": 0.0, "Y": 0.02, "Sc": 0.0}, "lowest_empty_state_shares": {"Si": 0.0, "O": 0.39, "Hf": 0.59, "Y": 0.0, "Sc": 0.01}, "threshold_shift_V": 1.013, "largest_force_left_eV_per_angstrom": 0.1, "dopants": {"Sc": {"effective_coordination_number": 4.9, "oxygen_bond_angstrom": 2.09, "share_of_its_oxygens_on_Si": 0.28, "share_of_its_oxygens_on_Hf": 0.78}, "Y": {"effective_coordination_number": 4.97, "oxygen_bond_angstrom": 2.272, "share_of_its_oxygens_on_Si": 0.5, "share_of_its_oxygens_on_Hf": 0.55}}, "Si_O_Si_bridges": 40, "oxygens_on_one_Si": 16, "O_O_bonds": 0}, "structure_from_the_learned_potentials": {"cell_angstrom": [10.5, 10.5, 29.0], "elements": "Si O Si O O O O O O Si O O Si O O O Si O O O Si O O O Si O O O O O Si O Si Si Si Si Si Si O O O O O Si Si O O O Si O O Si O Si Si O O Si O Si O O O O Si O O O O O Si O O O O Hf O O O O Hf O O Hf O Hf Hf O O O O O Hf O Hf O Hf O Hf Hf Hf O Hf O Hf O Hf O Hf O O Hf O O Hf O Hf O O O O O O Hf Hf Hf Hf O O O O Hf O O O O O O O O O Hf O O O Y Y O Y Sc O Y O Sc O O O Sc O O O Sc O O", "tags": "11010110011110111000000011111010111100011100100100101001100110111001000112222112122212121111211211121212221122211211221112111221122222221111221211111111111111111111", "positions_angstrom": [[1.361, 0.064, 12.741], [0.742, 10.494, 16.673], [9.562, 9.841, 6.47], [10.298, 7.463, 11.37], [8.583, 8.67, 5.862], [1.723, 1.411, 11.949], [3.672, 2.793, 10.949], [3.155, 3.699, 8.025], [9.185, 4.072, 5.765], [4.645, 3.028, 14.927], [2.895, 0.619, 9.693], [10.401, 10.102, 12.035], [7.592, 8.389, 9.67], [2.905, 9.26, 7.758], [3.662, 8.672, 10.257], [5.8, 3.62, 9.798], [2.667, 9.562, 9.33], [1.441, 1.63, 7.461], [7.373, 2.01, 5.944], [2.531, 6.176, 7.475], [7.741, 3.559, 6.396], [5.068, 5.57, 7.755], [2.299, 7.861, 5.534], [6.284, 1.317, 8.216], [2.43, 1.883, 10.592], [1.371, 2.8, 9.757], [9.033, 9.265, 9.99], [7.673, 1.875, 10.386], [6.237, 3.586, 15.084], [8.574, 0.166, 7.487], [5.127, 0.495, 13.564], [7.752, 3.458, 8.052], [3.778, 8.928, 11.858], [6.896, 2.563, 9.172], [10.382, 4.55, 14.865], [7.83, 3.209, 15.488], [7.122, 0.737, 6.96], [2.515, 6.272, 5.857], [0.587, 4.054, 7.48], [2.246, 9.259, 12.368], [9.078, 3.535, 14.521], [3.662, 5.294, 9.93], [2.121, 0.061, 5.556], [1.067, 1.28, 5.892], [8.729, 7.103, 11.836], [4.037, 5.784, 5.38], [10.129, 0.573, 5.557], [1.146, 9.176, 9.766], [3.575, 5.255, 8.309], [0.416, 9.106, 6.982], [1.025, 4.645, 13.748], [7.108, 8.424, 6.561], [8.258, 8.402, 12.766], [5.492, 5.781, 6.194], [1.964, 9.177, 6.432], [6.56, 9.357, 10.37], [4.607, 10.292, 12.184], [1.657, 3.068, 8.197], [7.347, 8.009, 8.12], [4.585, 4.124, 10.744], [7.855, 6.983, 10.475], [6.373, 9.893, 6.401], [4.207, 7.642, 12.733], [7.944, 4.203, 16.793], [10.435, 8.972, 10.782], [0.985, 2.749, 5.183], [1.237, 5.369, 5.309], [8.679, 5.974, 12.949], [6.233, 7.219, 5.928], [6.572, 4.59, 5.868], [0.334, 4.105, 5.88], [4.348, 10.179, 14.786], [2.617, 4.096, 17.969], [2.376, 8.181, 21.997], [0.613, 3.248, 23.812], [4.125, 7.068, 22.284], [5.871, 5.661, 21.798], [0.645, 1.539, 20.152], [4.087, 1.51, 20.136], [7.629, 0.441, 23.749], [5.764, 0.056, 19.677], [4.121, 3.252, 23.81], [0.62, 0.439, 23.755], [4.119, 1.817, 22.285], [7.676, 1.583, 20.084], [0.625, 7.065, 22.29], [9.443, 5.656, 19.706], [7.617, 3.251, 23.808], [9.833, 6.022, 15.349], [9.451, 1.84, 18.15], [4.025, 2.175, 16.207], [0.647, 3.94, 16.233], [9.368, 4.4, 23.385], [3.127, 9.08, 16.845], [5.885, 5.274, 19.735], [2.364, 0.404, 21.8], [2.247, 0.218, 19.734], [5.857, 1.471, 18.26], [7.528, 2.692, 18.289], [2.367, 4.4, 23.385], [2.286, 5.453, 19.612], [5.869, 2.932, 21.99], [8.502, 7.307, 14.54], [4.118, 5.692, 23.751], [0.615, 1.814, 22.283], [4.132, 8.5, 23.812], [7.631, 8.15, 18.656], [0.649, 6.691, 20.233], [5.87, 4.402, 23.379], [7.625, 8.5, 23.81], [5.876, 8.184, 21.988], [4.192, 7.866, 18.24], [0.438, 4.335, 19.31], [9.368, 5.66, 21.804], [4.12, 2.742, 18.447], [2.457, 1.392, 18.025], [9.378, 9.653, 23.381], [9.379, 8.182, 21.997], [5.696, 4.001, 17.989], [4.128, 6.758, 19.984], [6.203, 6.608, 18.226], [0.63, 8.497, 23.817], [7.642, 6.806, 20.229], [2.668, 0.366, 16.018], [9.411, 0.354, 19.655], [7.62, 1.816, 22.279], [5.878, 9.65, 23.38], [7.76, 4.296, 19.569], [3.888, 9.493, 19.587], [5.873, 0.408, 21.798], [7.616, 5.693, 23.757], [7.625, 7.067, 22.284], [4.122, 0.441, 23.754], [2.366, 2.928, 22.0], [9.374, 0.407, 21.794], [2.362, 5.656, 21.802], [2.18, 6.782, 18.034], [4.351, 6.458, 16.65], [4.116, 4.222, 19.951], [4.564, 2.03, 13.673], [0.619, 5.689, 23.762], [2.377, 9.65, 23.386], [7.581, 9.553, 20.067], [9.367, 2.935, 21.992], [0.672, 9.548, 19.366], [7.732, 0.124, 11.625], [2.871, 5.573, 13.008], [1.566, 0.392, 14.3], [0.462, 8.347, 17.463], [2.539, 5.43, 16.22], [9.283, 6.984, 18.19], [4.424, 7.936, 14.916], [5.882, 9.103, 18.119], [0.791, 2.907, 17.972], [4.712, 4.768, 12.186], [6.658, 6.997, 15.276], [3.798, 4.408, 14.875], [9.3, 0.189, 16.26], [8.923, 9.686, 17.967], [9.344, 8.828, 15.56], [2.562, 6.812, 14.807], [6.149, 5.464, 16.493], [7.855, 1.726, 16.125], [6.715, 0.45, 13.537]]}, "structure_after_r2SCAN": {"cell_angstrom": [10.5, 10.5, 29.0], "elements": "Si O Si O O O O O O Si O O Si O O O Si O O O Si O O O Si O O O O O Si O Si Si Si Si Si Si O O O O O Si Si O O O Si O O Si O Si Si O O Si O Si O O O O Si O O O O O Si O O O O Hf O O O O Hf O O Hf O Hf Hf O O O O O Hf O Hf O Hf O Hf Hf Hf O Hf O Hf O Hf O Hf O O Hf O O Hf O Hf O O O O O O Hf Hf Hf Hf O O O O Hf O O O O O O O O O Hf O O O Y Y O Y Sc O Y O Sc O O O Sc O O O Sc O O", "tags": "11010110011110111000000011111010111100011100100100101001100110111001000112222112122212121111211211121212221122211211221112111221122222221111221211111111111111111111", "positions_angstrom": [[1.402, 0.041, 12.706], [0.8, 10.448, 16.633], [9.562, 9.841, 6.47], [10.403, 7.466, 11.316], [8.583, 8.67, 5.862], [1.784, 1.391, 11.937], [3.679, 2.834, 10.964], [3.155, 3.699, 8.025], [9.185, 4.072, 5.765], [4.708, 2.975, 14.862], [2.972, 0.643, 9.682], [10.439, 10.098, 12.007], [7.634, 8.332, 9.666], [2.905, 9.26, 7.758], [3.679, 8.662, 10.216], [5.823, 3.607, 9.786], [2.701, 9.594, 9.313], [1.441, 1.63, 7.461], [7.373, 2.01, 5.944], [2.531, 6.176, 7.475], [7.741, 3.559, 6.396], [5.068, 5.57, 7.755], [2.299, 7.861, 5.534], [6.284, 1.317, 8.216], [2.468, 1.893, 10.579], [1.382, 2.789, 9.758], [9.059, 9.238, 9.967], [7.7, 1.853, 10.368], [6.304, 3.52, 15.011], [8.574, 0.166, 7.487], [5.176, 0.453, 13.508], [7.752, 3.458, 8.052], [3.817, 8.909, 11.81], [6.912, 2.551, 9.162], [10.467, 4.483, 14.777], [7.904, 3.161, 15.407], [7.122, 0.737, 6.96], [2.515, 6.272, 5.857], [0.587, 4.054, 7.48], [2.29, 9.24, 12.333], [9.144, 3.497, 14.434], [3.683, 5.296, 9.934], [2.121, 0.061, 5.556], [1.067, 1.28, 5.892], [8.854, 7.05, 11.787], [4.037, 5.784, 5.38], [10.129, 0.573, 5.557], [1.17, 9.256, 9.735], [3.575, 5.255, 8.309], [0.416, 9.106, 6.982], [1.112, 4.574, 13.664], [7.108, 8.424, 6.561], [8.356, 8.33, 12.734], [5.492, 5.781, 6.194], [1.964, 9.177, 6.432], [6.599, 9.263, 10.413], [4.645, 10.274, 12.127], [1.657, 3.068, 8.197], [7.347, 8.009, 8.12], [4.631, 4.13, 10.732], [7.964, 6.925, 10.438], [6.373, 9.893, 6.401], [4.25, 7.625, 12.68], [8.008, 4.149, 16.715], [10.476, 8.984, 10.745], [0.985, 2.749, 5.183], [1.237, 5.369, 5.309], [8.845, 5.911, 12.895], [6.233, 7.219, 5.928], [6.572, 4.59, 5.868], [0.334, 4.105, 5.88], [4.394, 10.133, 14.724], [2.683, 4.01, 17.886], [2.444, 8.042, 21.913], [0.68, 3.108, 23.728], [4.192, 6.928, 22.2], [5.938, 5.521, 21.714], [0.714, 1.425, 20.08], [4.153, 1.399, 20.059], [7.697, 0.301, 23.665], [5.832, -0.044, 19.586], [4.188, 3.112, 23.727], [0.687, 0.299, 23.671], [4.186, 1.677, 22.202], [7.741, 1.473, 19.997], [0.692, 6.925, 22.207], [9.508, 5.558, 19.613], [7.684, 3.111, 23.724], [9.962, 5.955, 15.305], [9.522, 1.749, 18.078], [4.102, 2.111, 16.137], [0.727, 3.827, 16.126], [9.435, 4.261, 23.302], [3.178, 9.009, 16.769], [5.956, 5.178, 19.639], [2.431, 0.265, 21.717], [2.307, 0.113, 19.646], [5.929, 1.382, 18.183], [7.6, 2.599, 18.197], [2.434, 4.26, 23.302], [2.344, 5.352, 19.519], [5.936, 2.792, 21.907], [8.612, 7.234, 14.486], [4.185, 5.552, 23.668], [0.682, 1.674, 22.2], [4.199, 8.36, 23.728], [7.694, 8.055, 18.569], [0.72, 6.569, 20.156], [5.937, 4.262, 23.296], [7.692, 8.361, 23.726], [5.943, 8.045, 21.905], [4.238, 7.779, 18.166], [0.49, 4.243, 19.188], [9.435, 5.521, 21.721], [4.19, 2.658, 18.375], [2.538, 1.308, 17.951], [9.445, 9.513, 23.298], [9.446, 8.042, 21.913], [5.764, 3.917, 17.916], [4.189, 6.649, 19.896], [6.27, 6.515, 18.141], [0.697, 8.358, 23.734], [7.704, 6.702, 20.143], [2.729, 0.309, 15.961], [9.483, 0.25, 19.563], [7.688, 1.677, 22.196], [5.945, 9.51, 23.297], [7.834, 4.2, 19.475], [3.946, 9.388, 19.512], [5.94, 0.268, 21.714], [7.683, 5.553, 23.674], [7.692, 6.928, 22.201], [4.189, 0.301, 23.67], [2.434, 2.789, 21.916], [9.441, 0.268, 21.71], [2.429, 5.516, 21.718], [2.244, 6.689, 17.945], [4.415, 6.403, 16.562], [4.183, 4.114, 19.88], [4.619, 1.989, 13.601], [0.686, 5.55, 23.679], [2.444, 9.51, 23.302], [7.646, 9.444, 19.987], [9.434, 2.795, 21.908], [0.737, 9.448, 19.273], [7.778, 0.098, 11.574], [2.93, 5.538, 12.924], [1.588, 0.352, 14.271], [0.518, 8.265, 17.337], [2.593, 5.371, 16.138], [9.36, 6.908, 18.119], [4.486, 7.89, 14.851], [5.937, 9.01, 18.042], [0.866, 2.808, 17.859], [4.804, 4.767, 12.173], [6.768, 6.934, 15.236], [3.871, 4.355, 14.826], [9.382, 0.121, 16.185], [8.978, 9.605, 17.88], [9.463, 8.744, 15.503], [2.625, 6.758, 14.737], [6.191, 5.391, 16.396], [7.941, 1.681, 16.051], [6.764, 0.398, 13.501]]}, "run_times": ["melt and quench of 2 cells with the learned potential PET-MAD, 64 runs (164 atoms): 2,066 to 5,312 s each on 4 vCPUs (AMD EPYC, Intel Xeon).", "r²SCAN relaxation, 128 runs (164 atoms): 88 to 698 s each on 16 vCPUs (AMD EPYC, Intel Xeon).", "HSE06 single point, 4 runs (164 atoms): 453 to 908 s each on 16 vCPUs (AMD EPYC, Intel Xeon)."]}